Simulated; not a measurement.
{"material": "amorphous Si₅₀Y₂₉La₂₁ oxide", "family": "silicate glasses and oxynitrides", "design": {"base": "Si", "second": "La", "second_percent": 21, "third": "Y", "third_percent": 29, "fourth": null, "fourth_percent": 0, "nitrogen": 0}, "nominal_atomic_percent": {"La": 7.64, "O": 63.64, "Si": 18.18, "Y": 10.55}, "method": "One cell of this glass, which learned potentials quenched from the melt and DFT then relaxed. One cell's values scatter about the glass's. Springs kept the hot anions from pairing. So fast a quench leaves more disorder than a real glass has, and the composition may really crystallise or unmix. VASP then calculated the cells in r²SCAN+rVV10 at one k-point, without spin. A learned potential proposes how the ions follow a strain or a field, and directions in which it slides are pinned. That can leave one cell's modulus a fifth too high. The moduli are Voigt's averages, an upper bound. Neighbours are counted within 1.32 times the cation's usual distance to its three nearest anions, and their means are over the cations. The mean bond length averages each kind of bond's median. The formation energy is from the elements' crystals and molecules, with no correction. The electrons' responses are plain r²SCAN's. The spectrum is of independent electrons on a finer mesh, with the empty bands raised by HSE06's shift. Tauc's line is fitted where α is 30,000 to 200,000 per cm, and no gap is given where it ends well below the cells' lowest transitions. The index is at 633 nm, from ε∞ in a finite field, with that spectrum's dispersion.", "check_against_measurements": {"summary": "Against measurements on dense films and bulk glasses of oxides and oxynitrides, this method's mean error, and its root-mean-square error in a change, were: density 1% low and 5% (45 cases); Young's modulus 18% low and 21% (29 cases); index 1% high and 3% (34 cases); dielectric constant κ 3% low and 37% (76 cases); Tauc gap 13% low and 23% (31 cases, and 1 with no value). Over amorphous materials of all sorts, they were 1% high and 2% for 50 bond lengths, and 1% high and 13% for 53 coordination numbers. No formation energy or thermal conductivity was compared.", "properties": {"density": {"bar": "met", "least_change_taken_as_resolved": "12%"}, "Young's modulus": {"bar": "missed, with an error in a change of 21% (23% among films), against a bar of 11% and 64% for predicting no change", "least_change_taken_as_resolved": "26%"}, "refractive index": {"bar": "missed, with an error in a change of 4.1% among films, against a bar of 3.5% and 19% for predicting no change", "least_change_taken_as_resolved": "7%"}, "dielectric constant κ": {"bar": "missed, with an error in a change of 37% (45% among films), against a bar of 15% and 90% for predicting no change", "least_change_taken_as_resolved": "45%"}, "Tauc gap": {"bar": "missed, with an error in a change of 23%, against a bar of 9% and 39% for predicting no change", "least_change_taken_as_resolved": "26%"}, "mean bond length": {"bar": "missed, with an error in a change of 2.7% among films, against a bar of 2% and 22% for predicting no change", "least_change_taken_as_resolved": "4%"}, "mean coordination number": {"bar": "missed, with an error in a change of 13% (15% among films), against a bar of 10% and 69% for predicting no change", "least_change_taken_as_resolved": "17%"}}}, "atoms_in_the_cell": {"La": 8, "O": 63, "Si": 18, "Y": 10}, "density_g_per_cm3": 4.203, "youngs_modulus_gpa": 92.67, "mean_coordination": 5.444, "mean_bond_length_angstrom": 2.127, "formation_energy_ev_per_atom": -3.442, "static_dielectric_constant": 11.179, "refractive_index": 1.769, "tauc_gap_ev": 6.555, "bulk_modulus_gpa": 74.41, "shear_modulus_gpa": 35.851, "electronic_dielectric_constant": 3.072, "hse06_gap_between_levels_at_gamma_ev": 5.635, "failures": [], "structure_from_the_learned_potential": {"cubic_cell_side_angstrom": 11.202, "positions_angstrom": {"La": [[5.42, 4.844, 4.702], [7.946, 9.883, 4.181], [10.095, 10.582, 11.186], [3.798, 2.743, 0.668], [1.555, 10.8, 2.707], [3.237, 6.436, 1.762], [11.064, 2.743, 2.311], [8.057, 11.141, 7.893]], "O": [[3.619, 4.312, 3.055], [7.523, 5.958, 1.232], [6.661, 2.767, 4.446], [5.14, 7.939, 8.738], [0.124, 0.828, 1.272], [0.779, 5.604, 9.73], [10.774, 4.384, 0.484], [1.134, 7.28, 2.023], [3.423, 0.173, 0.911], [9.345, 7.725, 5.188], [2.94, 5.178, 8.15], [8.469, 9.505, 9.828], [4.603, 2.634, 9.551], [9.994, 10.568, 6.012], [2.111, 10.09, 7.18], [2.179, 4.636, 0.732], [0.607, 4.225, 7.497], [10.577, 7.669, 0.019], [4.127, 9.112, 2.765], [8.269, 2.084, 2.375], [4.254, 6.772, 3.917], [5.496, 4.433, 6.902], [7.542, 8.43, 2.301], [6.521, 10.636, 6.212], [4.394, 9.405, 10.893], [0.993, 6.947, 7.536], [6.945, 5.231, 10.121], [5.802, 1.558, 1.225], [7.85, 0.017, 0.881], [6.122, 8.471, 4.592], [3.193, 0.012, 4.876], [5.458, 7.154, 0.115], [2.067, 1.595, 7.64], [9.244, 3.977, 9.247], [3.857, 8.801, 5.575], [8.738, 6.805, 8.995], [7.157, 2.672, 8.598], [2.339, 2.073, 2.767], [3.628, 2.915, 5.159], [6.31, 0.381, 9.364], [1.341, 9.317, 4.845], [9.379, 3.449, 4.056], [7.732, 6.133, 3.864], [10.51, 8.732, 8.473], [9.688, 6.794, 2.227], [3.036, 7.278, 10.382], [9.345, 1.372, 9.488], [10.649, 9.362, 2.078], [8.078, 8.826, 7.432], [1.197, 3.871, 4.234], [8.994, 5.259, 6.192], [0.492, 0.084, 8.973], [1.638, 9.656, 11.108], [8.631, 1.075, 4.797], [6.205, 11.109, 3.44], [5.168, 1.601, 7.265], [6.94, 6.627, 6.286], [5.122, 4.737, 0.924], [0.0, 0.932, 4.113], [7.883, 2.683, 0.008], [3.104, 11.079, 9.407], [10.381, 2.0, 6.478], [1.331, 3.0, 10.194]], "Si": [[8.923, 8.387, 8.759], [2.63, 9.915, 5.613], [6.183, 5.687, 0.241], [4.506, 7.896, 10.184], [8.4, 2.671, 9.691], [4.6, 8.337, 4.1], [0.995, 4.401, 10.891], [1.401, 5.495, 8.124], [7.403, 1.55, 1.098], [10.879, 7.812, 1.663], [8.074, 6.943, 2.453], [8.309, 6.503, 5.398], [10.207, 0.828, 5.351], [2.676, 3.259, 3.852], [3.054, 10.397, 10.879], [8.141, 2.418, 3.956], [5.704, 1.734, 8.79], [1.951, 0.125, 8.286]], "Y": [[10.741, 4.045, 5.631], [9.232, 5.706, 10.81], [3.636, 3.267, 7.477], [1.028, 7.94, 9.765], [5.926, 8.576, 6.839], [5.62, 10.451, 1.498], [7.304, 5.059, 7.943], [5.227, 0.955, 5.134], [11.038, 8.601, 6.32], [0.066, 2.255, 8.59]]}}, "structure_relaxed_by_dft": {"cubic_cell_side_angstrom": 11.156, "positions_angstrom": {"La": [[5.365, 4.823, 4.71], [7.943, 9.871, 4.116], [10.097, 10.559, 11.113], [3.753, 2.719, 0.662], [1.558, 10.759, 2.693], [3.221, 6.398, 1.763], [11.035, 2.777, 2.317], [8.028, 11.099, 7.86]], "O": [[3.619, 4.292, 3.065], [7.482, 5.89, 1.227], [6.643, 2.786, 4.471], [5.135, 7.887, 8.699], [0.137, 0.868, 1.259], [0.812, 5.577, 9.684], [10.691, 4.276, 0.396], [1.129, 7.255, 2.033], [3.421, 0.191, 0.889], [9.246, 7.744, 5.127], [3.017, 5.223, 8.138], [8.419, 9.468, 9.805], [4.565, 2.597, 9.537], [9.964, 10.548, 6.006], [2.052, 9.985, 7.15], [2.077, 4.582, 0.833], [0.751, 4.162, 7.458], [10.531, 7.627, 0.019], [4.103, 9.099, 2.739], [8.226, 2.189, 2.362], [4.245, 6.754, 3.886], [5.454, 4.365, 6.895], [7.479, 8.386, 2.255], [6.515, 10.616, 6.174], [4.383, 9.347, 10.865], [0.982, 6.898, 7.466], [6.909, 5.16, 10.07], [5.787, 1.573, 1.202], [7.876, 0.064, 0.913], [6.114, 8.463, 4.565], [3.153, 0.005, 4.871], [5.455, 7.112, 0.119], [2.043, 1.535, 7.581], [9.217, 3.954, 9.127], [3.836, 8.756, 5.547], [8.682, 6.768, 8.961], [7.116, 2.611, 8.542], [2.329, 2.059, 2.768], [3.587, 2.898, 5.172], [6.267, 0.342, 9.36], [1.31, 9.244, 4.801], [9.373, 3.468, 4.088], [7.66, 6.094, 3.841], [10.469, 8.692, 8.459], [9.64, 6.754, 2.232], [3.018, 7.236, 10.349], [9.327, 1.36, 9.45], [10.586, 9.334, 2.08], [8.055, 8.788, 7.395], [1.186, 3.888, 4.216], [8.963, 5.293, 6.178], [0.48, 0.06, 8.966], [1.627, 9.615, 11.089], [8.613, 1.089, 4.755], [6.18, 11.086, 3.412], [5.086, 1.549, 7.255], [6.862, 6.597, 6.256], [5.056, 4.703, 0.897], [0.032, 0.944, 4.106], [7.871, 2.715, 11.142], [3.106, 10.967, 9.335], [10.336, 2.03, 6.468], [1.438, 3.002, 10.096]], "Si": [[8.876, 8.347, 8.739], [2.592, 9.845, 5.583], [6.151, 5.63, 0.235], [4.497, 7.844, 10.145], [8.371, 2.662, 9.617], [4.593, 8.319, 4.068], [0.997, 4.363, 10.83], [1.465, 5.484, 8.089], [7.391, 1.594, 1.092], [10.825, 7.782, 1.664], [8.019, 6.899, 2.431], [8.235, 6.504, 5.366], [10.181, 0.856, 5.338], [2.66, 3.247, 3.856], [3.051, 10.343, 10.834], [8.12, 2.457, 3.956], [5.654, 1.686, 8.767], [1.928, 0.078, 8.245]], "Y": [[10.72, 4.102, 5.648], [9.181, 5.648, 10.741], [3.574, 3.246, 7.483], [1.017, 7.913, 9.727], [5.898, 8.563, 6.812], [5.637, 10.411, 1.457], [7.241, 5.04, 7.898], [5.195, 0.957, 5.118], [10.963, 8.562, 6.294], [0.088, 2.24, 8.552]]}}, "run_times": ["melt and quench on the learned potential PET-MAD-S 1.6 (with VASP's single points, to correct its pressure), 6 runs (99 atoms): 7,115 to 8,334 s each on 4 vCPUs (AMD EPYC).", "r²SCAN+rVV10 relaxation in VASP, 6 runs (99 atoms): 379 to 890 s each on 16 vCPUs (AMD EPYC).", "r²SCAN response to a field in VASP, 4 runs (99 atoms): 1,844 to 4,020 s each on 16 vCPUs (AMD EPYC).", "r²SCAN+rVV10 force constants in VASP, 4 runs (99 atoms): 595 to 1,409 s each on 16 vCPUs (AMD EPYC, Intel Xeon).", "r²SCAN+rVV10 elastic constants in VASP, 6 runs (99 atoms): 878 to 1,375 s each on 16 vCPUs (AMD EPYC).", "HSE06 levels in VASP, 4 runs (99 atoms): 211 to 969 s each on 16 vCPUs (AMD EPYC, Intel Xeon).", "r²SCAN optical spectrum in VASP, 4 runs (99 atoms): 679 to 1,236 s each on 16 vCPUs (AMD EPYC, Intel Xeon).", "r²SCAN response to a field in VASP (again, by damped steps, as the Born charges had missed their sum rule) (99 atoms): 2,963 s on 16 vCPUs (AMD EPYC)."]}